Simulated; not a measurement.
{"formula": "Ag2HgSnTe2S2", "space_group": "C2", "property": "point defect", "of": {"defect": "Ag vacancy"}, "method": {"name": "r²SCAN+rVV10 supercell at one k-point, searched from several starting structures in PBEsol, corrected for its size, and set against HSE06's band edges", "program": "VASP 6.6.1, with our DFT code for the band edges and the permittivity, and pydefect 0.10.1 for the correction"}, "notes": ["The remaining notes are on the crystal's structure and ground state.", "The ground state's two gaps alone don't show whether spin–orbit coupling has inverted the bands.", "r²SCAN+rVV10 puts Cu's and Ag's filled d levels too high, so such a compound's gap is typically 0.6 to 1.1 eV too narrow, and can close."], "caution": "Some of these results are doubtful; see the notes after them.", "structure": {"cell": {"a": 13.695, "b": 6.025, "c": 6.037, "beta": 115.1}, "sites": [["Ag", "4c", 0.247, 0, 0.3164], ["Hg", "2a", 0, 0.5451, 0], ["Sn", "2b", 0, 0.0584, 0.5], ["Te", "4c", 0.1405, 0.7852, 0.8666], ["S", "4c", 0.1143, 0.2687, 0.3588]], "relaxed_in": "r²SCAN+rVV10", "starting_structure": "a calculated one from the Open Quantum Materials Database"}, "values": {"host_band_gap_eV": 0.65, "stable_charges": [0, -1], "transition_levels": [{"charges": "0/-1", "above_valence_band_eV": 0.12, "below_conduction_band_eV": 0.53, "kind": "shallow acceptor"}], "formation_energy_with_fermi_level_at_valence_band_top_eV": {"0": 0.61, "-1": 0.73}, "formation_energy_with_fermi_level_in_mid_gap_eV": 0.4, "growth_for_these_energies": {"favours_the_defect": "most", "chemical_potentials_from_elements_at_0_K_eV": {"Ag": -0.12}, "in_equilibrium_with": ["the phases into which the crystal would decompose, in its place", "elemental Te", "solid Ag₂Te from the Materials Project"]}, "opposite_growth": {"chemical_potentials_from_elements_at_0_K_eV": {"Ag": 0.0}, "in_equilibrium_with": ["the phases into which the crystal would decompose, in its place", "elemental Ag"], "adds_to_formation_energy_eV": 0.12}}, "ground_state": {"method": "r²SCAN+rVV10", "program": "our DFT code", "energy_above_hull_meV_per_atom": 59, "magnetic_order": "none"}, "notes_on_the_results": {"notes": ["Charges from +1 to −1 were calculated, in a supercell of 48 atoms whose images lie 11.4 Å apart. There, at one mean-value k-point, away from Γ, VASP relaxed six defect structures with PBEsol, and then, with r²SCAN+rVV10, the best at each charge that the defect held. A relaxation stops, often at its first step in the second functional, once it is predicted to gain under 4 meV more in the first or 8 meV in the second, and that gain is counted. One that runs out of steps may have up to 50 meV left. The size correction (after Kumagai and Oba) uses a static permittivity of 13.5 to 17.2 by axis, from our DFT code's perturbation theory with r²SCAN. That functional gives this crystal a direct gap of only 0.26 eV, so the permittivity is a rough one, from a coarse k-mesh that avoids the points of high symmetry.", "Aligned by the mean electrostatic potential, HSE06's valence-band top lies 0.30 eV below r²SCAN+rVV10's, and its conduction-band bottom 0.14 eV above r²SCAN+rVV10's, whose gap is 0.21 eV with the supercell's settings. These values leave out spin–orbit coupling, which narrows the ground state's gap by 0.07 eV. Unless it is said below, a deep level stays put while those edges move, so its depth changes by that edge's shift.", "The level (0/−1) is shallow: no deeper state of its hole was found by a search that began in PBEsol, and a hydrogen-like model with a calculated band mass of 2 free-electron masses binds it by roughly 0.12 eV.", "At a charge of −1, its 2 nearest S (at first 2.50 to 2.53 Å away) move about 0.15 Å inwards, and its 2 nearest Te (at first 2.80 to 2.83 Å away) move about 0.3 Å inwards.", "These energies put the crystal 59 meV per atom above its competing phases of other formulas, so it is taken as level with them, which narrows the chemical potentials' range or fixes them.", "No growth is in equilibrium with so unstable a crystal. Its own atoms' chemical potentials are on average 0.06 eV higher than those that are used, and one element's may be many times that, which would shift the formation energies, but not the levels."], "on_the_method": {"known_error": "This sort of defect wasn't checked systematically, but donors' levels deeper than 0.1 eV were 0.4 eV from measured ones on average, and anion vacancies' 0.6 eV; formation energies were 0.5 eV off for Schottky and Frenkel pairs, nearly all in halides, and a like calculation of neutral oxygen vacancies was 0.8 eV off."}}, "run_times": {"this_property": ["Our DFT code, r²SCAN single point, 2 runs (8 atoms): 6 s (48 k-points) and 18 s (200 k-points) on 4 vCPUs (AMD EPYC).", "Our DFT code, r²SCAN single point with band energies (8 atoms, 96 k-points, bands at 194 k-points): 19 s on 16 vCPUs (AMD EPYC).", "Our DFT code, r²SCAN single point with band energies, 3 runs (8 atoms, 96 k-points): from 13 s (bands at 6 k-points) to 19 s (bands at 16 k-points) on 4 vCPUs (AMD EPYC), summing to 48 s.", "Our DFT code, HSE06 single point with band energies, 2 runs (8 atoms, 75 k-points): 2.7 min (bands at 5 k-points) and 2.9 min (bands at 2 k-points) on 16 vCPUs.", "Our DFT code, HSE06 single point (8 atoms, 75 k-points): 60 s on 16 vCPUs (AMD EPYC).", "Our DFT code, r²SCAN single point with band energies (8 atoms, 75 k-points, bands at 4 k-points): 10 s on 4 vCPUs (AMD EPYC 9R45).", "Our DFT code, r²SCAN DFPT permittivity and Born charges with their ground state (8 atoms, 48 k-points): 8.1 min on 4 vCPUs (Intel Xeon 6975P-C).", "Our DFT code, r²SCAN DFPT Γ-point phonons with their ground state (8 atoms, 48 k-points): 46 min on 4 vCPUs (AMD EPYC).", "pydefect, finite-size charge corrections, 5 runs: 1 to 2 s each on 4 vCPUs, summing to 8 s.", "Its runs, timed or not, include those on the perfect crystal, and any on an element, but not those behind its hull of competing phases."]}}